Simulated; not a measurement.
{"formula": "TiAu4Al", "space_group": "C2/m", "property": "Bader charges", "method": {"name": "r²SCAN, with Bader's analysis of the density", "program": "our DFT code", "known_error": "In our tests on over 100 crystals, our DFT code's and VASP's mean charges of an element differed by 0.01 e in the median, and by about 0.3 e at most, in perchlorates, where our DFT code's match a calculation with all the electrons."}, "notes": ["Sites are numbered by element in the order of the structure's list, and are given only where an element's atoms differ by 0.05 e or more.", "A Bader charge is not an oxidation state: in a salt it's usually smaller, and in an alloy it also counts how the atoms share the space.", "Our own script averages the atoms' charges, and gives any maximum of the density on a bond between two like atoms of a non-metal or metalloid to those atoms.", "Electrons between the atoms, as in an electride, count as an atom's unless the density has a maximum there.", "The values leave out spin–orbit coupling."], "values": {"mean_charges_e": {"Ti": 1.61, "Au": -0.87, "Al": 1.86}, "charges_of_unlike_sites_e": {"Au1": -0.81, "Au2": -0.92}, "mean_basin_volumes_Å3": {"Ti": 9.7, "Au": 20.7, "Al": 7.1}}, "structure": {"cell": {"a": 9.153, "b": 3.474, "c": 6.713, "beta": 110.87}, "sites": [["Ti", "2a", 0, 0, 0], ["Au", "4i", 0.3343, 0, 0.1683], ["Au", "4i", 0.3427, 0, 0.6664], ["Al", "2c", 0, 0, 0.5]], "relaxed_in": "r²SCAN", "starting_structure": "a calculated one from the Alexandria database"}, "ground_state": {"method": "r²SCAN", "program": "our DFT code", "energy_above_hull_meV_per_atom": 19, "magnetic_order": "none"}, "notes_on_the_results": {"notes": ["The remaining notes are on the crystal's structure and ground state.", "The crystal lies 19 meV per atom above another structure of this formula, one built by analogy with a form of TiTc₄Al, in space group Cmmm."]}, "run_times": {"this_property": ["Our DFT code, r²SCAN single point with Bader charges (6 atoms, 972 k-points): 38 s on 4 vCPUs (AMD EPYC)."]}}